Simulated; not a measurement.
{"formula": "In3TiBr6", "space_group": "P2_1/c", "property": "Bader charges", "method": {"name": "r²SCAN+U+rVV10 (U = 1.4 eV on Ti), with Bader's analysis of the density", "program": "our DFT code", "known_error": "In our tests on over 100 crystals, our DFT code's and VASP's mean charges of an element differed by 0.01 e in the median, and by about 0.3 e at most, in perchlorates, where our DFT code's match a calculation with all the electrons."}, "notes": ["A Bader charge is not an oxidation state: in a salt it's usually smaller, and in an alloy it also counts how the atoms share the space.", "Our own script averages the atoms' charges, and gives any maximum of the density on a bond between two like atoms of a non-metal or metalloid to those atoms.", "The remaining notes are on the crystal's structure and ground state.", "In our tests on five chlorides and bromides, the gap in r²SCAN with a U was up to 1.5 eV too narrow.", "r²SCAN+U+rVV10 can choose the wrong magnetic order, or give one to a crystal that really has none.", "A U can give moments to a compound with one d electron that really has none, as it does the metal SrVO₃, and VO₂, whose ions really pair."], "caution": "The crystal's structure or ground state is in some doubt; see the notes after the results.", "structure": {"cell": {"a": 7.002, "b": 8.615, "c": 11.815, "beta": 118.17}, "sites": [["In", "2a", 0, 0, 0], ["In", "4e", 0.1881, 0.0881, 0.7429], ["Ti", "2d", 0.5, 0, 0.5], ["Br", "4e", 0.1508, 0.15, 0.4667], ["Br", "4e", 0.287, 0.7445, 0.4246], ["Br", "4e", 0.4163, 0.0714, 0.2662]], "relaxed_in": "r²SCAN+U+rVV10 (U = 1.4 eV on Ti)", "starting_structure": "a calculated one from the Alexandria database"}, "values": {"mean_charges_e": {"In": 0.75, "Ti": 1.79, "Br": -0.67}, "mean_basin_volumes_Å3": {"In": 29.9, "Ti": 10.5, "Br": 35.6}}, "ground_state": {"method": "r²SCAN+U+rVV10", "program": "our DFT code", "energy_above_hull_meV_per_atom": 23, "magnetic_order": "ferromagnetic", "kind_of_order_is_decided_in_this_method": false}, "notes_on_the_results": {"notes": ["The remaining notes are on the crystal's structure and ground state.", "The magnetic order is undecided, since the lowest states are too close to rank with confidence. The spins lie 7.0 Å or more apart and hardly couple, so they would be paramagnetic at all but the lowest temperatures.", "The gap depends on the order: in r²SCAN+U+rVV10 and on the same k-points, another state, with opposed spins and no net moment, has a gap that is 0.15 eV wider."]}, "run_times": {"this_property": ["Our DFT code, r²SCAN+U+rVV10 single point with Bader charges (20 atoms, 72 k-points, spin-polarised): 1.7 min on 16 vCPUs (Intel Xeon)."]}}